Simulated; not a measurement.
{"formula": "LiCaYS3", "space_group": "C2/m", "property": "orbital make-up of the electronic states", "method": {"name": "r²SCAN, with Löwdin's projections of the states", "program": "our DFT code", "known_error": "In our tests on 61 crystals, our DFT code and VASP agreed within 0.05 eV on a centre and 1 point on a share nine times in ten, but another choice of orbitals often changes a share by 10 to 60% of itself, and typically moves a centre by 0.1 eV, or by 0.3 for an early metal's d and 0.7 for a metal's p."}, "notes": ["Our DFT code projects the states on free atoms' orbitals, made orthogonal by Löwdin's method, and our own script averages over energy, so counts and shares are approximate.", "A shell's centre is the mean energy of the middle 80% of its filled states, over all its element's atoms, and its marks are the means around their 10% and 90% points. Its count includes its share of the bonds, so a formally empty shell has one too.", "Energies are from the valence-band top, and states are counted down to −17 eV. A shell may have gaps between its marks, so its centre is a mean and needn't be a level. Weight in a distant band can pull a mark far out, and the centre too.", "The shares of the highest filled and the lowest empty state are means over any states that are degenerate with them. Those within 0.3 eV can differ, since a flatter band nearby can outweigh that state.", "The rest of the states lies in shells that aren't named, such as most elements' outer s, or in no orbital, as between the atoms. Most metals' empty p shells aren't projected on, so their neighbours' counts and shares take in part of that weight.", "The empty d shell of Ca is projected on for the shares, and not for the counts.", "The d shells of Ca and Y are wide enough to take in part of the neighbours' states, so their weight in the filled states can be too high.", "The remaining notes are on the crystal's structure and ground state.", "The gap in r²SCAN is typically 20 to 30% too narrow, by our tests."], "structure": {"cell": {"a": 16.785, "b": 3.868, "c": 8.095, "beta": 104.28}, "sites": [["Li", "4i", -0.0011, 0, 0.7], ["Ca", "4i", 0.3692, 0, 0.9359], ["Y", "4i", 0.3339, 0, 0.4063], ["S", "2a", 0, 0, 0], ["S", "2d", 0, 0.5, 0.5], ["S", "4i", 0.1664, 0, 0.352], ["S", "4i", 0.1766, 0, 0.8291]], "relaxed_in": "r²SCAN", "starting_structure": "a calculated one from the Open Quantum Materials Database"}, "values": {"filled_shells": {"Y 4d": {"electrons_per_atom": 1.8, "centre_eV": null, "lower_mark_eV": null, "upper_mark_eV": -1.2}, "S 3p": {"electrons_per_atom": 5.1, "centre_eV": -1.81, "lower_mark_eV": -3.1, "upper_mark_eV": -0.5}}, "shares_within_0.3_eV_of_the_valence_band_top_percent": {"S 3p": 90, "Ca 3d": 5, "Y 4d": 2, "the rest": 3}, "shares_within_0.3_eV_of_the_conduction_band_bottom_percent": {"Y 4d": 60, "Ca 3d": 26, "S 3p": 6, "the rest": 8}, "shares_of_the_highest_filled_state_percent": {"S 3p": 91, "Ca 3d": 5, "Y 4d": 2, "the rest": 2}, "shares_of_the_lowest_empty_state_percent": {"Y 4d": 60, "Ca 3d": 29, "S 3p": 3, "the rest": 8}}, "ground_state": {"method": "r²SCAN", "program": "our DFT code", "energy_above_hull_meV_per_atom": 40, "magnetic_order": "none"}, "notes_on_the_results": {"notes": ["Part of Y 4d lies far down, among the s bands, which pull its lower mark down to −11.6 eV, and can pull its centre too, which comes out at −3.38 eV, so neither is given as a value."]}, "run_times": {"this_property": ["Our DFT code, r²SCAN single point with density of states, 2 runs (12 atoms, 196 k-points, 1,575-point k-mesh for the density of states): 46 to 60 s each on 16 vCPUs (Intel Xeon).", "Of these, the runs added for the analysis of the shells (methods run: r²SCAN) used 12 vCPU-minutes.", "Of these, the runs added for the analysis of the band edges (methods run: r²SCAN) used 16 vCPU-minutes.", "A calculation may also rest on runs that weren't added for it."]}}